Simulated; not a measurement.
{"formula": "Cu6SnWSe8", "space_group": "F-43m", "property": "point defect", "of": {"defect": "Mg on Cu's site"}, "method": {"name": "HSE06 supercell at one k-point, with the atoms held where r²SCAN left them after a search in PBEsol, and corrected for its size", "program": "VASP 6.6.1, with our DFT code for the band gap and the permittivities, and pydefect 0.10.1 for the correction"}, "notes": ["Only the nearest neighbours are listed, so longer bonds may be left out.", "The remaining notes are on the crystal's structure and ground state.", "r²SCAN puts Cu's and Ag's filled d levels too high, so such a compound's gap is typically 0.6 to 1.1 eV too narrow, and can close."], "caution": "Some of these results are doubtful; see the notes after them.", "values": {"host_band_gap_eV": 1.05, "stable_charges": [1, 0], "further_charges_may_be_stable": true, "transition_levels": [{"charges": "+1/0", "above_valence_band_eV": 0.87, "below_conduction_band_eV": 0.18}]}, "structure": {"cell": {"a": 11.293}, "sites": [["Cu", "24f", 0.2468, 0, 0], ["Sn", "4c", 0.25, 0.25, 0.25], ["W", "4a", 0, 0, 0], ["Se", "16e", 0.3816, 0.3816, 0.3816], ["Se", "16e", 0.8775, 0.8775, 0.8775]], "relaxed_in": "r²SCAN", "starting_structure": "a calculated one from the Open Quantum Materials Database"}, "ground_state": {"method": "r²SCAN", "program": "our DFT code", "energy_above_hull_meV_per_atom": 0, "magnetic_order": "none"}, "notes_on_the_results": {"notes": ["Charges from +1 to −1 were calculated, in a supercell of 64 atoms whose images lie 11.3 Å apart. There, at one mean-value k-point, away from Γ, VASP relaxed ten defect structures with PBEsol, and then, with r²SCAN, the best at each charge that the defect held. A relaxation stops, often at its first step in the second functional, once it is predicted to gain under 4 meV more in the first or 8 meV in the second, and that gain is counted. One that runs out of steps may have up to 50 meV left. The size correction (after Kumagai and Oba) uses a static permittivity of 9.5, from our DFT code's perturbation theory with r²SCAN. That functional gives this crystal a direct gap of only 0.38 eV, so the permittivity is a rough one, from a coarse k-mesh that avoids the points of high symmetry.", "VASP then ran HSE06 on three of the defect's structures and on the perfect cell, with the atoms held. Those are the states that were stable in r²SCAN or might become so, and the hybrid hasn't tested any other charge. The valence-band top is the perfect cell's highest level, moved by r²SCAN's step from its k-point to the true top, and the gap of 1.1 eV is HSE06's by our DFT code. These values leave out spin–orbit coupling, which narrows the ground state's gap by 0.03 eV.", "As the Fermi level rises through the gap, the defect's charge goes from +1 to 0. (+1/0) lies 0.87 eV above the valence-band top and 0.18 eV below the conduction-band bottom. No negative state was found to be stable in the gap (but no starting structure put a second electron into the first one's distortion).", "Counting from the valence-band top, the study from r²SCAN's energies, in the same gap, has (+1/0) at 0.85 eV. That study's energy at a charge of 0 isn't plain r²SCAN's, whose self-interaction tends to spread a carrier. The trapped electron's energy is taken from its orbital, as calculated in the same structure without that carrier.", "At a charge of +1, it has 4 Se at 2.47 to 2.63 Å, where Cu had 4 Se at 2.42 Å and 1 W at 2.79 Å (of which 1 W is now 3.17 Å away), and lies 0.3 Å off the site. At a charge of 0, with one unpaired electron and 82% of the atoms' spin on one W, it has 4 Se at 2.52 to 2.57 Å, where Cu had 4 Se at 2.42 Å and 1 W at 2.79 Å (of which 1 W is now 3.10 Å away).", "At a charge of −1 the extra electrons spread widely from each of the search's usual starting structures that settled in PBEsol, whose conduction band lies too low. So four distorted starting structures were relaxed again at a k-point where that band lies 0.32 eV higher. None gave a settled structure with those electrons localised in the gap. A DX centre isn't ruled out.", "The remaining notes are on the crystal's structure and ground state.", "The ground state's band edges weren't searched for again with spin–orbit coupling, so its gap with that may be too wide."], "on_the_method": {"known_error": "Twenty donors' levels were 0.13 eV from measured ones on average, but the eight deeper than 0.1 eV were 0.3 off and the worst 1.2."}}, "run_times": {"this_property": ["Our DFT code, r²SCAN single point (16 atoms, 3×3×3 k-mesh): 7 s on 4 vCPUs (AMD EPYC).", "Our DFT code, HSE06 single point (16 atoms, 4×4×4 k-mesh): 77 s on 16 vCPUs (AMD EPYC).", "Our DFT code, r²SCAN single point with band energies (16 atoms, 4×4×4 k-mesh, bands at 4 k-points): 15 s on 4 vCPUs (AMD EPYC).", "Our DFT code, r²SCAN DFPT permittivity and Born charges with their ground state (16 atoms, 3×3×3 k-mesh): 2.1 min on 16 vCPUs (AMD EPYC).", "Our DFT code, r²SCAN DFPT Γ-point phonons with their ground state (16 atoms, 3×3×3 k-mesh): 19 min on 16 vCPUs (AMD EPYC).", "pydefect, finite-size charge corrections, 15 runs: 2 to 6 s each on 4 vCPUs (AMD EPYC), summing to 50 s.", "Its runs, timed or not, include those on the perfect crystal, and the semilocal search for the defect's structures."]}}